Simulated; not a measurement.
{"formula": "K2NaCa2TiSi7O19(OH)", "space_group": "P-1", "property": "relaxed structure and formation energy", "method": {"name": "r²SCAN", "program": "dft", "known_error": "On oxides and halides in our tests, it missed measured formation enthalpies by 0.07 eV per atom and volumes by 1% on average. Its competing phases and elements may have used any of our builds. Put on one zero, their energies agreed within 0.13 meV per atom in nine of ten, but about one magnetic run in fifty ended in another state."}, "notes": ["The hull is built from a list of measured and predicted phases of these elements, in the same method. Most of those were relaxed by a learned potential and then loosely by DFT, which in a few left the potential's cell as it was.", "In our tests the cohesive energies of 22 transition metals missed by 0.4 eV per atom on average, and a compound carries its elements' errors in proportion.", "A label such as K1 counts that element's sites, in the structure's order.", "Our list of phases has no other structure of this formula, so none was compared.", "In a wide-gap oxide of Ti, V, Nb, Ta, Mo or W, the gap in r²SCAN is typically 0 to 15% below the measured edge of absorption, by our tests."], "structure": {"cell": {"a": 7.067, "b": 10.408, "c": 12.172, "alpha": 92.67, "beta": 90.61, "gamma": 99.13}, "sites": [["K", "2i", 0.218, 0.3361, 0.0982], ["K", "2i", 0.2733, 0.5513, 0.6514], ["Na", "2i", 0.3893, 0.0219, 0.8909], ["Ca", "2i", 0.0886, 0.8795, 0.4069], ["Ca", "2i", 0.4096, 0.1247, 0.5799], ["Ti", "2i", 0.1022, 0.9863, 0.0999], ["H", "2i", 0.2993, 0.7409, 0.8284], ["Si", "2i", 0.0039, 0.3163, 0.8181], ["Si", "2i", 0.1259, 0.8695, 0.6916], ["Si", "2i", 0.1965, 0.3159, 0.4156], ["Si", "2i", 0.2659, 0.6029, 0.3508], ["Si", "2i", 0.2805, 0.7244, 0.0094], ["Si", "2i", 0.4239, 0.1284, 0.2992], ["Si", "2i", 0.4323, 0.31, 0.8137], ["O", "2i", 0.0039, 0.7242, 0.656], ["O", "2i", 0.0503, 0.9194, 0.8067], ["O", "2i", 0.0585, 0.8349, 0.2144], ["O", "2i", 0.068, 0.5933, 0.2766], ["O", "2i", 0.0895, 0.6439, 0.0651], ["O", "2i", 0.1181, 0.0986, 0.986], ["O", "2i", 0.126, 0.9659, 0.5932], ["O", "2i", 0.1876, 0.2574, 0.5336], ["O", "2i", 0.2324, 0.368, 0.8307], ["O", "2i", 0.239, 0.475, 0.4256], ["O", "2i", 0.27, 0.6725, 0.8805], ["O", "2i", 0.2894, 0.8785, 0.0271], ["O", "2i", 0.3046, 0.7317, 0.4276], ["O", "2i", 0.3348, 0.0826, 0.1799], ["O", "2i", 0.3419, 0.836, 0.7172], ["O", "2i", 0.3672, 0.2721, 0.3381], ["O", "2i", 0.3778, 0.0299, 0.3962], ["O", "2i", 0.4093, 0.1678, 0.7613], ["O", "2i", 0.4379, 0.5836, 0.2641], ["O", "2i", 0.4679, 0.6737, 0.0627]], "relaxed_in": "r²SCAN", "before_relaxation": {"source": "a measured one from the Crystallography Open Database", "space_group": "P-1", "cell": {"a": 7.059, "b": 10.377, "c": 12.166, "alpha": 92.76, "beta": 90.91, "gamma": 99.3}, "sites": [["K", "2i", 0.2229, 0.3437, 0.1009], ["K", "2i", 0.2713, 0.5522, 0.6495], ["Na", "2i", 0.3888, 0.0222, 0.8896], ["Ca", "2i", 0.0886, 0.879, 0.4068], ["Ca", "2i", 0.4092, 0.124, 0.5796], ["Ti", "2i", 0.1029, 0.9869, 0.1008], ["H", "2i", 0.2919, 0.7178, 0.8417], ["Si", "2i", 0.0035, 0.3172, 0.8181], ["Si", "2i", 0.1263, 0.8703, 0.6913], ["Si", "2i", 0.1982, 0.3155, 0.4164], ["Si", "2i", 0.268, 0.6027, 0.3515], ["Si", "2i", 0.2807, 0.7235, 0.0105], ["Si", "2i", 0.4257, 0.1286, 0.301], ["Si", "2i", 0.431, 0.3111, 0.8116], ["O", "2i", 0.0028, 0.7252, 0.6546], ["O", "2i", 0.0515, 0.92, 0.8064], ["O", "2i", 0.0588, 0.8345, 0.2143], ["O", "2i", 0.0706, 0.5936, 0.2767], ["O", "2i", 0.089, 0.6429, 0.0652], ["O", "2i", 0.1197, 0.0995, 0.988], ["O", "2i", 0.1274, 0.9664, 0.5932], ["O", "2i", 0.1902, 0.2579, 0.5342], ["O", "2i", 0.2325, 0.3684, 0.8295], ["O", "2i", 0.2394, 0.4753, 0.426], ["O", "2i", 0.2731, 0.6706, 0.8827], ["O", "2i", 0.2889, 0.8779, 0.0265], ["O", "2i", 0.3079, 0.7321, 0.4279], ["O", "2i", 0.3344, 0.081, 0.1823], ["O", "2i", 0.3422, 0.8362, 0.7165], ["O", "2i", 0.3681, 0.2725, 0.3393], ["O", "2i", 0.3799, 0.0307, 0.3982], ["O", "2i", 0.4073, 0.1686, 0.7588], ["O", "2i", 0.4391, 0.5827, 0.2654], ["O", "2i", 0.4671, 0.6737, 0.0649]]}}, "values": {"formation_energy_eV_per_atom": -2.959, "energy_above_hull_meV_per_atom": 0, "cohesive_energy_eV_per_atom": 6.0, "band_gap_eV": 4.02, "gap_is_direct": true, "least_direct_gap_eV": 4.02, "density_g_per_cm3": 2.81, "volume_Å3_per_atom": 12.98, "magnetic_order": "none", "dimensions_of_bonding": 3, "is_polar": false, "nearest_neighbours_Å": {"H–O": 0.98, "Si–O": 1.57, "Ti–O": 1.85, "Ca–O": 2.23, "Na–O": 2.23, "K–O": 2.75}, "neighbours": {"K1": "11 O at 2.75 to 3.50 Å [3 more O at 3.64 to 3.72 Å]", "K2": "10 O at 2.80 to 3.37 Å [2 more O at 3.63 to 3.69 Å]", "Na": "7 O at 2.23 to 2.78 Å [1 more O at 3.19 Å]", "Ca1": "6 O at 2.35 to 2.40 Å [CaO₆ octahedron, angles 79 to 100°]", "Ca2": "6 O at 2.23 to 2.40 Å [CaO₆ octahedron, angles 79 to 102°]", "Ti": "6 O at 1.85 to 2.14 Å [TiO₆ octahedron, uneven bonds, angles 82 to 96°]", "H": "1 O at 0.98 Å, facing 1 O at 1.71 Å (O–H···O 168°)", "Si1, Si2, Si3, Si4, Si5, Si6 and Si7": "4 O at 1.57 to 1.66 Å [SiO₄ tetrahedron, angles 102 to 118°]", "O1, O5 and O19": "2 Si at 1.64 to 1.66 Å (126 to 130° apart) and 2 K (1 at 2.82 to 2.97 and 1 at 3.36 to 3.50 Å)", "O2 and O14": "1 Si at 1.60 Å, 1 Ti at 1.92 to 2.00 Å (Si–O–Ti 144 to 155°), 1 Na at 2.52 to 2.64 Å and 1 K at 3.09 to 3.28 Å", "O3": "1 Si at 1.60 Å, 1 Ti at 2.14 Å and 1 Ca at 2.37 Å", "O4, O10 and O20": "2 Si at 1.63 to 1.65 Å (133 to 142° apart) and 1 K at 2.80 to 2.99 Å", "O6": "2 Ti at 1.85 and 1.93 Å (98° apart), 1 Na at 2.47 Å and 1 K at 2.75 Å", "O7 and O17": "1 Si at 1.60 Å and 3 Ca at 2.38 to 2.40 Å", "O8 and O13": "1 Si at 1.58 Å, 2 Ca at 2.32 to 2.37 Å and 1 K at 3.28 to 3.37 Å", "O9 and O16": "2 Si at 1.62 to 1.66 Å (133 to 138° apart) and 2 K at 2.89 to 3.29 Å", "O11": "1 H at 0.98 Å, 1 Si at 1.63 Å and 2 K at 3.01 and 3.45 Å", "O12": "1 Si at 1.60 Å, 1 Ti at 2.05 Å (Si–O–Ti 131°) and 2 Na at 2.32 and 2.52 Å", "O15": "2 Si at 1.65 Å (149° apart), 1 Na at 2.78 Å and 1 K at 3.00 Å", "O18": "1 Si at 1.57 Å, 1 Na at 2.23 Å and 1 Ca at 2.23 Å"}, "shortest_distances_of_other_pairs_Å": {"Ti–Ti": 2.86, "Si–Si": 2.92, "Na–Si": 3.15, "Na–Na": 3.16, "Na–Ti": 3.27, "Ti–Si": 3.32, "Ca–Si": 3.33, "Ca–Ca": 3.52, "K–Si": 3.57, "K–Ti": 3.6, "Ca–Ti": 3.95, "Na–Ca": 3.98}, "lowest_mixture_of_other_formulas": [{"formula": "NaCa2Si3O8(OH)", "space_group": "P-1", "share_of_atoms": 0.471, "formation_energy_eV_per_atom": -2.935, "structure_is_from": "the Materials Project"}, {"formula": "K2TiSi3O9", "space_group": "P6_3/m", "share_of_atoms": 0.294, "formation_energy_eV_per_atom": -2.968, "structure_is_from": "the Materials Project"}, {"formula": "K2TiSi6O15", "space_group": "P-1", "share_of_atoms": 0.235, "formation_energy_eV_per_atom": -2.991, "structure_is_from": "the Materials Project"}], "energy_above_that_mixture_meV_per_atom": -1}, "measured": ["Measured at an unlisted temperature: a = 7.059 Å, b = 10.377 Å, c = 12.166 Å, α = 92.76°, β = 90.91° and γ = 99.30° (Bissert, Acta Crystallographica B, 1980; COD 9007636). The relaxed volume is 0.5% larger. In the measured cell, the relaxed fractional coordinates put every atom but H within 0.09 Å of its measured place, and every H within 0.30 Å. A measured place of H is often rough, above all where it was found with X-rays, which hardly see H and put it too near the atom that it is bonded to.", "Measured: density 2.82 g/cm³ (tinaksite).", "Measured: volume 12.91 Å³/atom (diffraction)."], "notes_on_the_results": {"notes": ["DFT reaches this structure both by itself and after a learned potential has taken the relaxation's first steps. No distortion of lower symmetry was looked for, except any that an order of spins or orbitals brings, so the crystal may be unstable against one.", "Through its 7 O, Na shares edges with 1 Na, 3 Ti and 2 Si, and corners with 1 Ca and 3 Si. Through its 6 O, Ca1 shares edges with 4 Ca, and corners with 1 Ti and 6 Si. Through its 6 O, Ca2 shares edges with 4 Ca, and corners with 1 Na and 6 Si. Through its 6 O, Ti shares edges with 3 Na and 1 Ti, and corners with 1 Ca and 4 Si. Through its 4 O, each Si shares an edge with 0 to 1 Na, and corners with 0 to 2 Na, 0 to 3 Ca, 0 to 1 Ti and 2 to 3 Si (Si–O–Si 126 to 149°). That count leaves out K.", "The formation energy is relative to bcc K, bcc Na, fcc Ca, ω-Ti (lower in r²SCAN than its usual form), H₂ molecules, diamond Si and O₂ molecules.", "The relaxed crystal is itself among the listed phases, one from the Materials Project, and the Materials Project or the COD lists a sample in its space group.", "No moments survive from a start with parallel spins.", "The band gap is direct, at the zone-boundary point k = (0.5, −0.5, 0.5). The conduction bands are as low at the zone-boundary point k = (0.5, 0, −0.5), to within 0.01 eV. Here k is in the reciprocal axes of the conventional cell."]}, "run_times": {"relaxation_and_ground_state": ["The learned potential PET-MAD, first guess at the structure, which DFT may not use (68 atoms): 20 s on 4 vCPUs (Intel Xeon).", "r²SCAN single point, 3 runs (68 atoms): from 18 s (12 k-points, spin-polarised) to 25 s (48 k-points) on 16 vCPUs, summing to 65 s.", "r²SCAN relaxation, 2 runs (68 atoms): 20 s (8 k-points, 8 steps) and 24 s (12 k-points, 6 steps) on 16 vCPUs (AMD EPYC).", "r²SCAN single point with band energies, 2 runs (68 atoms, 12 k-points): 51 s (bands at 67 k-points) and 1.8 min (bands at 83 k-points) on 16 vCPUs (Intel Xeon).", "Together these used 73 vCPU-minutes."]}}